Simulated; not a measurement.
{"material": "amorphous C₃₈Si₃₂H₃₀ at 2.002 g/cm³", "nominal_atomic_percent": {"C": 38.0, "H": 30.0, "Si": 32.0}, "how_its_cells_were_made": "Learned potentials (NEPs) cooled 6 melts of about 127 atoms (starting temperature 3400 to 3900 K) at 7.3 to 140 K/ps, at the stated density. Of several coolings of each, the amorphous one of lowest energy was annealed by the learned potential PET-MAD. The amorphous ones were 6 from the NEP fitted to PBEsol. VASP, in r²SCAN+rVV10 without spin, then relaxed each glass's atoms at 0 K. Springs hindered gas molecules from forming while it was hot. The density is an input. So fast a quench leaves far more dangling bonds than a real film has, and the composition may really crystallise or unmix.", "cell": "Number 1 of 6. One cell's values scatter about the glass's.", "atoms_in_the_cell": {"C": 48, "H": 38, "Si": 40}, "structure": {"method": "A learned potential's quench, last relaxed in r²SCAN+rVV10 by our DFT code.", "cubic_cell_side_angstrom": 11.297, "positions_angstrom": {"C": [[0.69, 2.64, 5.22], [0.53, 2.96, 8.76], [1.17, 0.03, 9.27], [6.32, 6.34, 2.49], [8.59, 0.75, 1.6], [10.74, 3.12, 2.69], [11.03, 10.38, 3.13], [0.16, 0.26, 3.97], [9.46, 5.67, 1.38], [5.28, 7.49, 10.83], [9.14, 7.57, 3.65], [6.8, 8.71, 6.74], [8.15, 8.15, 0.69], [0.71, 7.69, 2.0], [4.68, 4.12, 3.82], [8.27, 8.61, 9.4], [2.19, 8.64, 10.57], [3.68, 7.26, 1.68], [1.75, 5.22, 3.79], [2.41, 7.6, 7.23], [10.38, 5.68, 9.68], [0.09, 1.17, 0.65], [0.83, 4.43, 0.41], [3.49, 4.83, 6.51], [7.71, 3.66, 2.7], [9.57, 3.66, 7.42], [9.8, 9.69, 6.85], [9.43, 3.19, 10.91], [8.83, 1.99, 4.8], [7.41, 5.1, 5.3], [3.53, 7.13, 4.34], [2.69, 2.11, 10.88], [0.56, 7.84, 5.05], [10.85, 7.0, 10.45], [7.45, 5.66, 10.22], [10.06, 5.27, 4.4], [0.52, 5.29, 6.76], [2.38, 2.62, 2.29], [10.67, 9.88, 0.13], [3.79, 10.24, 1.03], [9.43, 0.87, 9.65], [6.71, 2.58, 6.91], [1.93, 5.72, 9.25], [1.19, 8.28, 7.95], [4.29, 4.52, 0.38], [2.3, 10.64, 1.34], [3.42, 1.25, 4.74], [9.44, 7.01, 6.88]], "H": [[6.31, 9.63, 7.07], [7.0, 1.73, 10.84], [3.93, 0.29, 4.58], [8.65, 1.09, 5.4], [2.36, 9.83, 3.98], [1.49, 0.23, 6.48], [6.66, 5.39, 6.05], [2.97, 1.83, 8.16], [4.97, 3.69, 0.62], [7.76, 9.14, 0.93], [6.32, 3.21, 7.71], [7.87, 9.62, 9.58], [10.15, 10.56, 7.41], [7.45, 5.47, 9.14], [6.13, 7.87, 6.99], [4.85, 6.99, 9.94], [4.43, 10.29, 1.91], [7.81, 11.28, 1.59], [4.92, 1.73, 2.46], [4.5, 5.09, 6.87], [5.91, 2.42, 6.19], [6.64, 1.13, 3.44], [7.46, 3.76, 1.63], [6.87, 8.75, 5.65], [3.81, 1.6, 5.71], [3.77, 1.9, 10.8], [9.99, 4.39, 5.06], [8.96, 0.17, 8.96], [4.19, 10.96, 0.3], [4.28, 4.59, 10.58], [6.99, 1.62, 7.34], [5.46, 8.95, 3.29], [3.37, 7.87, 7.69], [9.48, 10.02, 5.85], [3.35, 9.98, 8.38], [2.89, 9.54, 5.59], [6.61, 5.09, 10.62], [3.39, 3.75, 6.63]], "Si": [[2.19, 5.76, 7.47], [0.43, 5.91, 4.98], [2.29, 6.83, 2.82], [10.28, 11.16, 1.52], [11.22, 6.24, 0.9], [11.0, 8.26, 6.7], [8.18, 3.4, 6.09], [9.62, 8.45, 10.79], [1.56, 10.58, 3.01], [0.69, 4.56, 9.83], [3.95, 2.46, 3.32], [10.88, 8.33, 3.49], [11.03, 0.12, 10.37], [6.44, 4.75, 3.61], [7.9, 1.85, 3.13], [7.14, 7.52, 10.53], [3.46, 5.24, 4.65], [1.9, 1.17, 1.0], [1.57, 1.0, 5.2], [1.22, 7.35, 9.64], [4.9, 7.57, 3.12], [9.06, 4.99, 10.89], [8.48, 8.5, 7.55], [1.15, 3.51, 3.42], [1.07, 9.2, 0.67], [0.17, 3.47, 6.9], [3.78, 8.47, 0.26], [10.91, 2.96, 0.82], [2.57, 3.68, 0.7], [9.48, 4.46, 2.79], [10.58, 1.95, 4.18], [8.46, 1.61, 11.13], [9.97, 2.63, 9.08], [2.45, 8.13, 5.47], [1.89, 1.73, 9.2], [8.19, 6.99, 2.11], [5.0, 6.17, 0.98], [8.82, 6.43, 5.17], [10.16, 5.54, 7.77], [2.0, 9.76, 8.99]]}}, "density": {"method": "It's an input.", "g_per_cm3": 2.0}, "pressure": {"method": "The static pressure at that density, in r²SCAN+rVV10 by our DFT code.", "known_error": "It was within 1.5 GPa of VASP's in 19 films. It depends on the quench, and isn't a prediction of a deposited film's stress.", "gpa": -4.6}, "thermal_conductivity": {"method": "Calculated by the harmonic theory of Allen and Feldman, in r²SCAN+rVV10 without spin, by our plane-wave PAW DFT code. That relaxed the cell's atoms again at its volume, to 0.003 eV/Å, and found its force constants by perturbation theory, at 500 eV and the k-point (¼, ¼, ¼). They were interpolated to 4×4×4 wavevectors. The long-ranged forces of the Born charges are left out in this cell, where the filled and empty levels at that k-point, which may be a defect's, lie within 0.5 eV, and the levels there are smeared by 0.05 eV. A mode's diffusivity sums its couplings to the others by the heat flux, and we gave that sum's delta function a Gaussian's standard deviation of 1.7 meV, which is four spacings of the lower half of the modes. The modes have Bose–Einstein statistics, and the structure is frozen at every temperature. Anharmonicity, the long free paths of sound waves, any electrons' heat and a film's interfaces are left out.", "known_error": "It failed its check, and can read far too low. For 17 films of silicon nitride, silicon and carbon at room temperature, it gave a median 0.7 of the measured value, and 0.4 to 1.0 for eight in ten. It told them apart no better than one constant does. Hydrogenated silicon came out at a third of the measured value, and a bulk diamond-like carbon at under a tenth. Three carbon films read 0.8 to 1.5 at room temperature, and 0.4 to 0.9 at 100 K.", "cautions": ["Some of these results are doubtful; see the notes after them."], "at_300_k_w_per_m_k": 0.67, "along_x_y_and_z_at_300_k_w_per_m_k": [0.556, 0.681, 0.772], "by_temperature_w_per_m_k": {"100 K": 0.277, "150 K": 0.425, "200 K": 0.534, "250 K": 0.613, "300 K": 0.67, "400 K": 0.743, "500 K": 0.785, "600 K": 0.81}, "notes_on_the_results": {"cautions": ["In this cell, halving or doubling the Gaussian changes the value at 100 K by 15%."]}}, "run_times": ["r²SCAN+rVV10 relaxation, perturbation theory and Allen–Feldman sums in our DFT code (126 atoms): 691 s on 16 vCPUs (AMD EPYC)."]}